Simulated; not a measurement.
{"formula": "Na4FeO4", "space_group": "P-1", "property": "electric field gradients and quadrupole couplings", "method": {"name": "r²SCAN+U (U = 2.5 eV on Fe)", "program": "dft", "known_error": "In our tests on 74 crystals, none a known magnet or with a U, 83 quadrupole couplings lay typically 10% from the measured ones, but small ones can be far off, and in four salts with nearly degenerate d orbitals Fe's Mössbauer splittings were mostly 1.6 to 3 times too large."}, "notes": ["The gradients are for atoms at rest. Vzz is the tensor's principal value of largest size. A coupling is the size of eQVzz/h, for the isotope's tabulated quadrupole moment Q (Stone, IAEA, INDC(NDS)-0833, 2021). A site's number counts its element's sites in the structure's order.", "The gradients are those of the magnetic state, whose order, uneven filling of the orbitals or slight distortion can give a site a gradient or an asymmetry that the structure's symmetry forbids. Where it makes a site's atoms differ, the largest is given. An NQR line leaves out the hyperfine field of that order, which would split it.", "The remaining notes are on the crystal's structure and ground state.", "In our tests on oxides, the gap in r²SCAN with a U missed measured ones by 0.5 eV on average, and was about as often too wide as too narrow.", "r²SCAN+U can choose the wrong magnetic order, or give one to a crystal that really has none."], "caution": "Some of these results are doubtful; see the notes after them.", "values": {"sites": {"Na1": {"Vzz_1e21_V_per_m2": 1.71, "asymmetry": 0.58, "Vzz_axis": "at 74° to its shortest bond (to O)", "isotope": "23Na", "quadrupole_coupling_size_MHz": 4.3, "highest_NQR_line_MHz": 2.27}, "Na2": {"Vzz_1e21_V_per_m2": 0.72, "asymmetry": 0.74, "Vzz_axis": "at 62° to its shortest bond (to O)", "isotope": "23Na", "quadrupole_coupling_size_MHz": 1.82, "highest_NQR_line_MHz": 0.988}, "Na3": {"Vzz_1e21_V_per_m2": 1.95, "asymmetry": 0.93, "Vzz_axis": "at 81° to its shortest bond (to O)", "isotope": "23Na", "quadrupole_coupling_size_MHz": 4.91, "highest_NQR_line_MHz": 2.79}, "Na4": {"Vzz_1e21_V_per_m2": 1.6, "asymmetry": 0.2, "Vzz_axis": "at 78° to its shortest bond (to O)", "isotope": "23Na", "quadrupole_coupling_size_MHz": 4.02, "highest_NQR_line_MHz": 2.02}, "Fe": {"Vzz_1e21_V_per_m2": 2.98, "asymmetry": 0.65}, "O1": {"Vzz_1e21_V_per_m2": 7.19, "asymmetry": 0.48, "isotope": "17O", "quadrupole_coupling_size_MHz": 4.45, "highest_NQR_line_MHz": 1.28}, "O2": {"Vzz_1e21_V_per_m2": 5.97, "asymmetry": 0.67, "isotope": "17O", "quadrupole_coupling_size_MHz": 3.7, "highest_NQR_line_MHz": 1.03}, "O3": {"Vzz_1e21_V_per_m2": 7.25, "asymmetry": 0.5, "isotope": "17O", "quadrupole_coupling_size_MHz": 4.49, "highest_NQR_line_MHz": 1.29}, "O4": {"Vzz_1e21_V_per_m2": 6.55, "asymmetry": 0.59, "isotope": "17O", "quadrupole_coupling_size_MHz": 4.06, "highest_NQR_line_MHz": 1.15}}}, "structure": {"cell": {"a": 5.728, "b": 5.734, "c": 8.14, "alpha": 72.28, "beta": 88.15, "gamma": 69.52}, "sites": [["Na", "2i", 0.2093, 0.0967, 0.3652], ["Na", "2i", 0.2295, 0.7504, 0.1655], ["Na", "2i", 0.2614, 0.2977, 0.9814], ["Na", "2i", 0.2774, 0.4519, 0.567], ["Fe", "2i", 0.2796, 0.9085, 0.748], ["O", "2i", 0.0297, 0.1888, 0.615], ["O", "2i", 0.0984, 0.7443, 0.8918], ["O", "2i", 0.4744, 0.0671, 0.7991], ["O", "2i", 0.4946, 0.3364, 0.3278]], "relaxed_in": "r²SCAN+U (U = 2.5 eV on Fe)", "starting_structure": "a measured one from the Crystallography Open Database"}, "ground_state": {"method": "r²SCAN+U", "program": "dft", "energy_above_hull_meV_per_atom": 0, "magnetic_order": "antiferromagnetic"}, "notes_on_the_results": {"notes": ["Where the asymmetry is near 1, Vzz's sign and axis say little.", "The remaining notes are on the crystal's structure and ground state.", "The electrons with a U may settle in several states, and this is the lowest that a search found in this cell."]}, "run_times": {"this_property": ["r²SCAN+U single point with electric field gradients (36 atoms, 96 k-points, spin-polarised): 88 s on 16 vCPUs (AMD EPYC)."]}}